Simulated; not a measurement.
{"step": "Ta(NH2)Br4* + H* → Ta(NH2)Br3* + HBr*", "face": "ε-TaN(10-11)", "about": "Part of a network of reactions for the thermal atomic layer deposition of TaN on itself. The slab was cut from the crystal at rev-vdW-DF2's lattice (a = 5.210, c = 2.913 Å), and is 9.2 Å thick, with its lowest 58% of atoms held and N outermost. In rev-vdW-DF2 it had the lowest surface energy of 12 endings with the film's own formula, of 4 low-index faces that aren't polar, each in its smallest cell. In rev-vdW-DF2's tests of this slab with Cl, CO and an adatom, a finer k-mesh than the energies' moved an energy of adsorption by up to 0.02 eV (0.7%), a wider cell (where the site was the same) by 0.006 eV (0.3%), and more held layers by 0.03 eV (1.1%), where the percentages are of those energies' mean size. Vibrations are taken on a rigid slab, so by the reduced mass the stretch of a bond to one of its N, other than H's, can be a quarter or more too low. The film is taken to be this form of the crystal, though it may grow in another, or be amorphous.", "method": "Plane-wave PAW DFT in our DFT code. rev-vdW-DF2 made the structures and vibrations, from starts that learned potentials proposed, and r²SCAN+rVV10, optB88-vdW and RPBE are single points on those structures. optB88-vdW is close kin to rev-vdW-DF2, so their agreement shows little, and RPBE has no dispersion, so it binds large fragments too weakly. A star marks what is adsorbed. Each fragment is alone in its cell on a clean face, where a film that grows is crowded and rough. Energies are electronic, with no zero-point energy unless they say so. The slab is Ta48N48, with its lowest 56 atoms held, in a cell of 1.12 nm² by 27.5 Å, with a dipole correction. Its k-mesh is 2×2 shifted for structures and 3×3 shifted for energies, which are extrapolated from a Gaussian smearing of 0.2 eV. Each energy had a search for lower electronic states. rev-vdW-DF2's also tested for a magnet, and the other methods have spin only where it found one. Wavenumbers are with the slab held still, so by the reduced mass the stretch of a bond to one of its atoms is too low, by up to about half where that atom is much the lighter. Reactants and products are each at their lowest found, and apart, from runs that aren't among those timed here. Atoms count as bonded within 1.22 times the sum of their covalent radii plus 0.1 Å, and hollows of different stacking aren't told apart.", "search": "The learned potential PET-MAD began 36 scans and 80 guesses with the bonds half made, and refined the lowest, which it also tried at 24 other places. Another learned potential climbed from 32 copies of the lowest tops. DFT tried 1 of the lowest paths, and a lower one may exist. Moves between sites and conformers are taken to be faster than the step. One calculator jumped between all these structures, which is the likely cause of any warning on its trajectory's energy.", "known_errors": ["Against 15 barriers of small molecules on Ru, Rh, Ir and NiAl, derived from measurements (three are those of functionals that match molecular beams, one of them RPBE), the mean absolute error was 0.41 eV (46% of the mean size) in rev-vdW-DF2, 0.50 (55%) in r²SCAN+rVV10, 0.35 (39%) in optB88-vdW and 0.16 (18%) in RPBE. On average rev-vdW-DF2 put the 7 from the gas 0.56 eV (77%) too low, the 5 splittings on the surface 0.29 eV (31%) too low and the 3 recombinations 0.28 eV (22%) too high. In rev-vdW-DF2, 29 differences between them of over 0.2 eV (0.87 on average) were 58% off, and 86% had the right sign. So rev-vdW-DF2 missed our pass mark (0.2 eV and 25%, with differences under 50% off and 85% right in sign). RPBE met it. Trends between faces are barely tested. No measured case had a halogen, a precursor or a large ligand, or was on Mo or a silicide.", "In all 26 whole reactions that were checked against tabulated enthalpies (of metal halides, carbonyls and RuO₄), all four methods put the way from the gaseous precursor to the film too far uphill, by a mean 1.6 to 1.9 eV a molecule (47% to 57% of the mean size). Their spread doesn't show this error, and how it's shared among the steps is unknown.", "A random 162 steps were searched again on PET-MAD alone, about three times as hard and from another seed. In rev-vdW-DF2 its top was over 0.1 eV lower (about 14% of a typical barrier) in 24, and that much higher in 11. Only 10 of the lower ones were converged saddles that lead to the products, and those were at most 0.5 eV lower.", "As a test of the program alone, VASP made r²SCAN+rVV10 single points on the same structures for 1099 steps of smaller fragments without spin. Its barriers differed from our DFT code's by a mean 0.004 eV (0.6% of their mean size), and by at most 0.03."], "outcome": "The top is a saddle that was converged on DFT's forces, with a negative curvature along its mode. DFT relaxations from its two sides gave the structures before and after it. Those could stop at 0.05 eV/Å, so either may be a shelf and no true minimum.", "rates": {"about": "By transition-state theory, at kT/h over the highest in free energy of the top and the two sides, with no tunnelling, diffusion or count of equivalent paths. Where two fragments meet, a constant is per site, and is to be multiplied by both coverages. The adsorbate's atoms vibrate harmonically on a rigid slab, with imaginary modes and those under 50 cm⁻¹ raised to that, which understates the entropy of what is loosely bound.", "°C": [200, 300, 400], "backward": {"rev-vdW-DF2_zero_point_change_to_the_top_eV": -0.02, "rev-vdW-DF2_prefactor_over_the_top_at_300_°C_per_s": "5.6e+12", "log10_rate_constant_per_s": {"rev-vdW-DF2": [-6.6, -3.2, -0.8], "r²SCAN+rVV10": [-8.1, -4.5, -1.9], "optB88-vdW": [-6.7, -3.3, -0.9], "RPBE": [-5.1, -1.9, 0.3], "range": [3.0, 2.6, 2.2], "range_without_RPBE": [1.5, 1.3, 1.1]}}}, "in_rev-vdW-DF2": {"apart": {"H*": "H to 2 Ta", "Ta(NH2)Br3*": "Ta to 1 N and 4 Ta; Br to 1 Ta (×2); Br to 2 Ta; N to 1 Ta", "HBr*": "Br to 1 Ta"}, "along_the_path": {"before": {"eV_against_the_top_on_the_structures_mesh": -1.86, "parting_Ta1–Br2_Å": 2.81, "forming_Br2–H9_Å": 3.69, "bonded": "Ta to 1 N and 2 Ta; Br to 1 Ta (×3); N to 2 Ta; H to 1 N"}, "top": {"eV_against_the_top_on_the_structures_mesh": 0.0, "parting_Ta1–Br2_Å": 4.05, "forming_Br2–H9_Å": 1.48, "bonded": "Ta to 1 N and 2 Ta; Br to 1 Ta (×3); N to 2 Ta"}, "after": {"eV_against_the_top_on_the_structures_mesh": -0.31, "parting_Ta1–Br2_Å": 4.43, "forming_Br2–H9_Å": 1.52, "bonded": "Ta to 1 N and 2 Ta; Br to 1 Ta (×3); N to 2 Ta; H to 1 Ta"}}, "at_the_top": {"bonds_to_the_slab_Å": {"Ta1–N(s)": [1.96], "Ta1–Ta(s)": [2.86, 3.04], "Br2–Ta(s)": [2.73], "Br3–Ta(s)": [2.82], "Br5–Ta(s)": [2.69], "N6–Ta(s)": [2.44, 2.48]}, "own_bonds_Å": {"Ta1–Br3": 2.74, "Ta1–Br4": 2.5, "Ta1–Br5": 2.74, "Ta1–N6": 2.11, "N6–H7": 1.05, "N6–H8": 1.03, "Br2–H9": 1.48}, "bader_charge_e": -0.51, "bader_charges_e": {"Ta1": 1.78, "Br2": -0.17, "Br3": -0.58, "Br4": -0.56, "Br5": -0.54, "N6": -1.36, "H7": 0.42, "H8": 0.37, "H9": 0.12}, "work_function_eV": {"clean": 4.28, "with_it": 4.44}, "d_band_centre_of_the_bonded_atoms_when_clean_eV": 0.88, "largest_move_of_a_slab_atom_Å": 0.16, "wavenumbers_cm-1": "105i 33 35 48 60 62 73 85 88 106 115 127 130 158 169 239 264 277 508 511 553 762 889 1477 2109 2996 3284", "structure_Å": "Ta1 0.00 0.00 1.68; Br2 3.65 1.71 2.04; Br3 2.07 -1.76 2.01; Br4 0.59 1.11 3.85; Br5 -2.62 0.66 2.11; N6 -1.10 -1.65 0.97; H7 -0.53 -2.52 1.01; H8 -1.98 -1.90 1.44; H9 2.91 2.53 3.01; Ta(s) 1.14 0.07 -0.93; Ta(s) -2.15 0.08 -0.47; N(s) -0.36 1.12 0.11; Ta(s) 3.36 2.66 -0.51; Ta(s) 3.25 -2.46 -0.46; Ta(s) -0.79 -2.57 -1.27"}}, "notes": ["Ta(NH2)Br4* has no energy, as it relaxed to Ta(NH2)Br2* + 2 Br*."], "run_times": ["a search for a fragment's poses with the learned potential PET-MAD (104 atoms): 996 s on 16 vCPUs (AMD EPYC).", "a search for a step's saddles with the learned potential PET-MAD (105 atoms): 3,215 s on 16 vCPUs (AMD EPYC).", "rev-vdW-DF2 search for a saddle and its ends in our DFT code, with the learned potential PET-MAD choosing the steps, 2 runs (105 atoms): 616 to 1,564 s each on 16 vCPUs (AMD EPYC).", "rev-vdW-DF2 relaxation of a slab in our DFT code (96 atoms): 72 s on 16 vCPUs (AMD EPYC).", "rev-vdW-DF2 single point on a slab in our DFT code, with a search for lower electronic states, 3 runs (96 to 105 atoms): 88 to 796 s each on 16 vCPUs (AMD EPYC, Intel Xeon).", "r²SCAN+rVV10 single point on a slab in our DFT code, with a search for lower electronic states, 2 runs (96 to 105 atoms): 280 to 403 s each on 16 vCPUs (AMD EPYC).", "optB88-vdW single point on a slab in our DFT code, with a search for lower electronic states, 2 runs (96 to 105 atoms): 127 to 148 s each on 16 vCPUs (AMD EPYC, Intel Xeon).", "RPBE single point on a slab in our DFT code, with a search for lower electronic states, 2 runs (96 to 105 atoms): 103 to 175 s each on 16 vCPUs (AMD EPYC, Intel Xeon).", "searches for saddles and their ends with a learned potential, and not DFT (105 atoms): 33 s on one shared H100.", "rev-vdW-DF2 force constants of an adsorbate by finite differences in our DFT code, 2 runs (105 atoms): 735 to 908 s each on 16 vCPUs (AMD EPYC, Intel Xeon)."]}